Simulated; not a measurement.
{"formula": "Cs3CrO4", "space_group": "C2", "property": "effective masses", "method": {"name": "r²SCAN+U without spin–orbit coupling or phonons, as the bare bands' conductivity masses, averaged over each edge's carriers at 300 K", "program": "The DFT code and BoltzTraP2 26.3.1"}, "notes": ["A carrier's mass is the harmonic mean over directions.", "The distance to the next band is the least at one k-point, among the states within 0.1 eV of the edge.", "A density-of-states mass is that of one band with both spins which would hold as many carriers.", "The moments are held in their order, which a real crystal may have lost at 300 K. Another order, even of nearly the same energy, can halve or double a heavy mass.", "These masses can depend strongly on the U, and with the same U two codes differed by a quarter in one of our tests. Real carriers in such a crystal may hop as small polarons, which are left out.", "Coordinates of k are in the reciprocal axes of the conventional cell.", "The remaining notes are on the crystal's structure and ground state.", "r²SCAN+U can choose the wrong magnetic order, or give one to a crystal that really has none.", "With a U, an order of the d orbitals can distort a crystal far more than it really does."], "caution": "Some of these results are doubtful; see the notes after them.", "structure": {"cell": {"a": 10.853, "b": 6.745, "c": 6.333, "beta": 125.19}, "sites": [["Cs", "2a", 0, 0, 0], ["Cs", "4c", 0.239, 0.4921, 0.244], ["Cr", "2b", 0, 0.5378, 0.5], ["O", "4c", 0.0036, 0.6841, 0.7234], ["O", "4c", 0.1607, 0.4003, 0.6439]], "relaxed_in": "r²SCAN+U (U = 1 eV on Cr)", "starting_structure": "a calculated one from the Alexandria database"}, "values": {"electron_mass_mₑ": 10, "electron_masses_by_direction_mₑ": {"at 5° from c": 6.2, "along b": 9.8, "at 5° from the normal to the bc plane": 27}, "electron_density_of_states_mass_mₑ": 9.2, "effective_density_of_conduction_states_at_300_K_per_cm3": 7e+20, "conduction_bottom_at": "zone-boundary point k = (0.5, 0.5, −0.5)", "distance_to_the_next_conduction_band_of_its_spin_eV": 1.17, "distance_to_the_conduction_bottom_of_the_other_spin_eV": 0.8, "hole_mass_mₑ": 7.2, "hole_masses_by_direction_mₑ": {"at 20° from [101]": 4.8, "at 14° from [10−1]": 9.2, "along b": 9.8}, "hole_density_of_states_mass_mₑ": 3.7, "effective_density_of_valence_states_at_300_K_per_cm3": 1.8e+20, "valence_top_at": "zone-boundary point k = (1, 0, −0.5)", "distance_to_the_next_valence_band_of_its_spin_eV": 2.44, "distance_to_the_valence_top_of_the_other_spin_eV": 2.44}, "ground_state": {"method": "r²SCAN+U", "program": "dft", "energy_above_hull_meV_per_atom": 33, "magnetic_order": "ferromagnetic", "kind_of_order_is_decided_in_this_method": false}, "notes_on_the_results": {"notes": ["The gap of these bands, 0.62 eV, is well under HSE06's, 2.36, but HSE06 can overstate the gaps of such compounds, so either may be the nearer.", "The remaining notes are on the crystal's structure and ground state.", "The crystal's relaxation began in space group Imm2 with 8 atoms in the primitive cell, and didn't keep that symmetry.", "The crystal lies 33 meV per atom above another structure of this formula, one built by analogy with a form of Cs₃VO₄, in space group Pnma.", "The magnetic order is undecided, since the lowest states are too close to rank with confidence.", "The gap depends on the order: in r²SCAN+U and on the same k-points, another state, with opposed spins and no net moment, has a gap that is 0.09 eV wider.", "In our tests on oxides of tetravalent or pentavalent Cr, so narrow a gap in r²SCAN with a U was typically a quarter of HSE06's. So it may be several times too narrow, though the only one that we could set against measurement was too wide."], "on_the_method": {"known_error": "We have no test on magnets or on bands as narrow as its electrons' and holes', whose masses depend strongly on the functional and the U, and whose real carriers often hop as small polarons."}}, "run_times": {"this_property": ["r²SCAN+U single point with band energies, 5 runs (8 atoms, 6×6×6 k-mesh, spin-polarised): from 14 s (bands at 1 k-point) to 36 s (bands at 88 k-points) on 16 vCPUs, summing to 2.1 min.", "BoltzTraP2, band interpolation and Boltzmann transport (8 atoms, 2 bands, 330 irreducible k-points): 3 s on 4 vCPUs (AMD EPYC).", "Together these used 33 vCPU-minutes."]}}